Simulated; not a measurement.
{"title": "On NiF₂(110), one Ni atom takes 1 CH₃ in exchange for the surface's halide", "sort": "ligand exchange", "process": "A model of a step in thermal atomic layer etching. Materials and reagents are varied systematically, so this pair needn't be a known or workable etch.", "surface": "NiF₂(110). The reacting atom is one of the top Ni atoms, chosen for its low coordination. It starts with 5 F as neighbours, of which no F is terminal.", "notation": "Each energy is that of its equation's right side less the left, so it's negative where energy is released. What isn't in square brackets is a gas.", "series": [{"series": "On fluorides and fluorinated surfaces, a metal atom takes 1 CH₃ in exchange for the surface's halide", "what_changes": "the surface", "here": "NiF₂(110)"}, {"series": "On the (110) face of a rutile difluoride, a metal atom takes 1 CH₃ in exchange for the surface's halide", "what_changes": "the compound", "here": "NiF₂"}, {"series": "On NiF₂(110), one Ni atom takes 1 of an anionic ligand in exchange for the surface's halide", "what_changes": "the ligand", "here": "CH₃"}, {"series": "On NiF₂(110), one Ni atom takes one CH₃ after another", "what_changes": "their number", "here": 1}], "method": {"slab": "The slab was cut from the crystal, at r²SCAN+rVV10's lattice, as a stoichiometric and nonpolar one whose ending the learned potential PET-MAD chose. Both its sides were relaxed in r²SCAN+rVV10 before its lowest atoms were held. Its ions start in high spin, in an antiferromagnetic order. The searches for lower electronic states keep that order, and no Hubbard U is used. For this record DFT relaxed all but the 30 held atoms of the slab's 108 (Ni₃₆F₇₂), in a periodic cell of 11.26 by 11.26 Å at 109° (1.20 nm²) that is 30 Å high.", "dft": "Plane-wave PAW DFT in our DFT code, with a cutoff of 570 eV (around which the plane waves fade out), the Γ point alone, Gaussian smearing of 0.02 eV and a dipole correction. Each gas is one molecule in a box, at the same cutoff. Structures were converged on r²SCAN+rVV10's own forces, to 0.03 eV/Å unless a doubt says otherwise, by our optimiser, in which a learned potential only chooses the next point. Each energy is then a single point with a search for lower electronic states, magnetic ones included. The values in HSE06-D3(BJ), rev-vdW-DF2, RPBE and ωB97M-V are such single points on r²SCAN+rVV10's structures, and not those methods' own minima or saddles. RPBE has no dispersion term, so can put a state that dispersion binds, as it does a large adsorbed molecule, far too high.", "search": "Each changed surface was searched with the potential PET-MAD-S 1.6, learned from r²SCAN without spin, with D3(BJ) added, in 288 to 528 relaxations from random starts, short hot dynamics, ligands placed anew and hops of anions. That potential was shown Mg in place of Ni, and Zn for the reacting atom, and in a second search Ni itself there, for low spin. The lowest forms were then annealed and ranked again by a second learned potential, for further starts. Only forms in which every ligand is whole and bonded to the reacting atom, and no other metal atom has moved by over 1.6 Å, were counted. Those counts include a deeper search, from new starts and with more moves of anions, for the surface without its Ni atom and 2 F. The vacancy was also searched without the limit on moves. More starts were then made from these states' forms and their relatives' (with other ligands, or more or fewer, on this slab or a like one), and most were first relaxed and ranked with a second learned potential. Such a start led DFT to the given form of [the surface without its Ni atom and 2 F]. This record's counts and times leave out that ranking, and the starts that weren't kept. Molecules' shapes and spins were searched with the learned potential OrbMol-v2. DFT relaxed the lowest one or few of each, and its own lowest is given. A lower form may exist.", "crystal": "The bulk crystal is NiF₂ in the space group P4_2/mnm, relaxed in r²SCAN+rVV10, with a 5×5×7 mesh of k-points. It starts as an antiferromagnet, and its largest moment in μB ends at 1.8 in HSE06-D3(BJ), 1.6 in RPBE, 1.6 in rev-vdW-DF2, 1.7 in r²SCAN+rVV10 and 1.8 in ωB97M-V."}, "known_errors": ["This sort missed our check against the temperatures at which chlorosilanes and TiCl₄ begin to etch fluoride powders, which tests only an order. Over 17 cases, the energy of an atom's whole removal from one flat face in r²SCAN+rVV10 put 28 of 38 like pairs (74%) in the measured order, where the mark was 75% and chance gives 50%. Those cases rest on seven slabs, and no other ligand or sort of surface was tested.", "A search with twice the effort and another seed led DFT to a form of one of the changed surfaces over 0.1 eV lower in 11 of 46 repeated cases (by up to 1.33 eV). Those repeats were made without any deeper search. On halides, slabs with 1.5 to 2.1 times the atoms changed 12 cases' energies by 0.076 eV on average (2.1% of their mean size), and by at most 0.22. VASP, on the same structures and where it found the same total moments, changed 26 cases' energies by 0.035 eV on average (1.3% of their mean size), and by at most 0.18. A finer k-mesh changed 24 cases' energies by 0.007 eV on average (0.2% of their mean size), and by at most 0.08.", "With two or more ligands on the atom, one search alone can miss a far lower form. ", "Molecules and crystals passed our check of the changes between like cases, against measured or tabulated enthalpies, which include the vibrations that these energies lack. r²SCAN+rVV10's mean errors, with their shares of the enthalpies' mean size, were 0.17 eV (5%) for 19 sublimations of halides, 0.10 eV (9%) for 13 gaseous dimers and adducts, 0.31 eV (33%) for 9 gas reactions that each exchange two to four F for Cl (half of it from InF₃ alone) and 0.33 eV (35%) for 4 reactions that form gaseous acetylacetonates. In the first two groups its values mostly lie above the enthalpies. On r²SCAN+rVV10's structures the four shares were 4, 8, 50 and 52% in HSE06-D3(BJ); 11, 10, 39 and 46% in rev-vdW-DF2; 43, 42, 41 and 53% in RPBE; 4, 5, 35 and 24% in ωB97M-V.", "Energies are electronic ones, extrapolated to no smearing, with no zero-point, thermal or entropy terms and no spin–orbit coupling. They hold for this slab and coverage, and the slab's size wasn't varied for this case.", "These are differences between minima. No barrier was calculated, nor any decomposition of the ligands, and each gas is the one written molecule, though some would condense or form larger ones."], "values": [{"quantity": "energy to take up the last ligand from its acid", "definition": "[the starting surface] + CH₄ → [the surface with 1 CH₃ on its Ni atom and 1 F fewer] + HF", "eV": {"r²SCAN+rVV10": 2.32, "HSE06-D3(BJ)": 2.31, "rev-vdW-DF2": 1.83, "RPBE": 2.0, "ωB97M-V": 2.33}, "agreement": "The 4 methods with dispersion agree on the sign, and span 0.50 eV, or 22% of r²SCAN+rVV10's value. RPBE, without dispersion, has the same sign as r²SCAN+rVV10."}, {"quantity": "energy for the atom to leave with its ligands", "definition": "[the surface with 1 CH₃ on its Ni atom and 1 F fewer] → [the surface without its Ni atom and 2 F] + NiF(CH₃)", "eV": {"r²SCAN+rVV10": 4.47, "HSE06-D3(BJ)": 3.96, "rev-vdW-DF2": 3.44, "RPBE": 1.9, "ωB97M-V": 4.39}, "agreement": "The 4 methods with dispersion agree on the sign, and span 1.03 eV, or 23% of r²SCAN+rVV10's value. RPBE, without dispersion, has the same sign as r²SCAN+rVV10."}, {"quantity": "energy for the atom to leave as its plain halide", "definition": "[the starting surface] → [the surface without its Ni atom and 2 F] + NiF₂", "eV": {"r²SCAN+rVV10": 5.49, "HSE06-D3(BJ)": 5.05, "rev-vdW-DF2": 3.97, "RPBE": 2.62, "ωB97M-V": 5.47}, "agreement": "The 4 methods with dispersion agree on the sign, and span 1.52 eV, or 28% of r²SCAN+rVV10's value. RPBE, without dispersion, has the same sign as r²SCAN+rVV10."}, {"quantity": "energy of the whole removal from this site", "definition": "[the starting surface] + CH₄ → [the surface without its Ni atom and 2 F] + NiF(CH₃) + HF", "eV": {"r²SCAN+rVV10": 6.8, "HSE06-D3(BJ)": 6.26, "rev-vdW-DF2": 5.27, "RPBE": 3.9, "ωB97M-V": 6.72}, "agreement": "The 4 methods with dispersion agree on the sign, and span 1.53 eV, or 23% of r²SCAN+rVV10's value. RPBE, without dispersion, has the same sign as r²SCAN+rVV10."}, {"quantity": "energy of the vacancy's healing", "definition": "[the surface without its Ni atom and 2 F] → [the surface without its Ni atom and 2 F, with its other metal atoms free to change sites]", "eV": {"HSE06-D3(BJ)": -0.96, "rev-vdW-DF2": -0.67, "RPBE": -0.61, "ωB97M-V": -1.03}}, {"quantity": "energy of the whole removal from the bulk crystal", "definition": "[one Ni atom's share of the bulk crystal] + CH₄ → NiF(CH₃) + HF", "eV": {"r²SCAN+rVV10": 4.83, "HSE06-D3(BJ)": 4.45, "rev-vdW-DF2": 3.75, "RPBE": 2.81, "ωB97M-V": 4.73}, "agreement": "The 4 methods with dispersion agree on the sign, and span 1.08 eV, or 22% of r²SCAN+rVV10's value. RPBE, without dispersion, has the same sign as r²SCAN+rVV10."}, {"quantity": "energy to take up the last ligand from another reagent", "definition": "[the starting surface] + Al(CH₃)₃ → [the surface with 1 CH₃ on its Ni atom and 1 F fewer] + AlF(CH₃)₂", "eV": {"r²SCAN+rVV10": 0.15, "HSE06-D3(BJ)": 0.27, "rev-vdW-DF2": -0.27, "RPBE": -0.06, "ωB97M-V": 0.22}, "agreement": "The 4 methods with dispersion disagree on the sign, and span 0.54 eV, at least twice the size of r²SCAN+rVV10's value. RPBE, without dispersion, has the opposite sign to r²SCAN+rVV10."}, {"quantity": "energy of the whole removal from this site by that reagent", "definition": "[the starting surface] + Al(CH₃)₃ → [the surface without its Ni atom and 2 F] + NiF(CH₃) + AlF(CH₃)₂", "eV": {"r²SCAN+rVV10": 4.63, "HSE06-D3(BJ)": 4.23, "rev-vdW-DF2": 3.17, "RPBE": 1.84, "ωB97M-V": 4.6}, "agreement": "The 4 methods with dispersion agree on the sign, and span 1.46 eV, or 32% of r²SCAN+rVV10's value. RPBE, without dispersion, has the same sign as r²SCAN+rVV10."}], "notes": ["The energies of leaving and removal are to the vacancy at the atom's own site. Adding the energy of healing gives them once its neighbours have moved.", "HSE06-D3(BJ)'s values are less sure, since the program warned of the surface without its Ni atom and 2 F (dispersion reference change)."], "states": {"about": "All of these are r²SCAN+rVV10's, unless a key names another method. An atom's number is its place in the cell, and a bonded neighbour is any atom within about 1.3 times the sum of the covalent radii. Atoms' moments are Hirshfeld's. A slab's gap and edges are those of the whole thin slab at its k-points, surface states and underside included, so they aren't the material's own. Where a molecule has no bound empty level, its LUMO is a state of its box. The dipole is the whole cell's, and is positive where its positive end is on top. Numbers differ from state to state. Positions are those of the reacting atom, its ligands and their bonded neighbours, or of the atoms around a vacancy, with the vacuum along +z.", "each": [{"state": "the starting surface", "formula": "Ni₃₆F₇₂", "bonded_neighbours_Å": {"Ni36": "F79 1.94, F92 1.97, F89 1.97, F96 1.97, F82 1.97"}, "bonds_that_tie_it_to_the_surface_Å": {"Ni36": [1.94, 1.97, 1.97, 1.97, 1.97]}, "bader_charges_e": {"Ni36": 1.47}, "moments_muB": {"cell": 0.0, "Ni36": 1.75, "sizes on the other Ni": "1.72 to 1.75"}, "gap_eV": {"r²SCAN+rVV10": 1.68, "HSE06-D3(BJ)": 4.32}, "band_edges_from_the_vacuum_eV": {"r²SCAN+rVV10": {"highest_filled": -7.09, "lowest_empty": -5.41}, "HSE06-D3(BJ)": {"highest_filled": -8.61, "lowest_empty": -4.3}}, "dipole_e_Å": 0.01, "positions_Å": "Ni36 -0.57 4.46 13.76; F79 -0.59 4.43 11.82; F82 -2.53 4.34 13.92; F89 1.39 4.58 13.86; F92 -1.09 6.36 13.86; F96 -0.04 2.57 13.92"}, {"state": "the surface with 1 CH₃ on its Ni atom and 1 F fewer", "formula": "Ni₃₆CH₃F₇₁", "other_starts_relaxed_by_dft_lie_higher_by_eV": [0.44, 0.51, 0.94, 0.94, 1.01, 1.08], "bonded_neighbours_Å": {"Ni36": "F79 1.96, F89 1.98, F92 2.02, F82 2.05, C108 2.09"}, "bonds_that_tie_it_to_the_surface_Å": {"Ni36": [1.96, 1.98, 2.02, 2.05]}, "ligands'_bonds_to_metal_atoms_Å": ["CH₃: C108–Ni35 2.09, C108–Ni36 2.09"], "rise_from_its_starting_place_Å": 0.03, "bader_charges_e": {"Ni36": 1.33, "C108": -0.49, "sum over the ligands": -0.38}, "moments_muB": {"cell": 0.0, "Ni36": 1.7, "sizes on the other Ni": "1.70 to 1.76"}, "gap_eV": {"r²SCAN+rVV10": 1.64, "HSE06-D3(BJ)": 4.32}, "band_edges_from_the_vacuum_eV": {"r²SCAN+rVV10": {"highest_filled": -6.83, "lowest_empty": -5.19}, "HSE06-D3(BJ)": {"highest_filled": -8.38, "lowest_empty": -4.06}}, "dipole_e_Å": 0.18, "positions_Å": "Ni35 1.82 2.82 13.79; Ni36 -0.41 4.41 13.79; F79 -0.62 4.38 11.84; F82 -2.45 4.35 13.99; F89 1.51 4.74 13.47; F92 -1.02 6.35 13.73; C108 0.29 3.04 15.19; H109 -0.09 3.97 15.68; H110 -0.29 2.23 15.63; H111 1.30 2.98 15.68"}, {"state": "CH₄", "formula": "CH₄", "bonded_neighbours_Å": {"H1": "C2 1.09"}, "bader_charges_e": {"H1": -0.01, "C2": 0.02}}, {"state": "HF", "formula": "HF", "bonded_neighbours_Å": {"H1": "F2 0.92"}, "bader_charges_e": {"H1": 0.72, "F2": -0.72}}, {"state": "the surface without its Ni atom and 2 F", "formula": "Ni₃₅F₇₀", "other_starts_relaxed_by_dft_lie_higher_by_eV": [0.14, 0.14, 0.57], "bonded_neighbours_Å": {"F78": "Ni16 1.91, Ni18 1.91", "F91": "Ni27 1.89, Ni30 1.90", "F88": "Ni25 1.89, Ni35 1.90", "F81": "Ni21 1.89, Ni30 1.90", "F95": "Ni19 1.89, Ni35 1.90", "Ni27": "F91 1.89, F98 1.91, F92 1.96, F89 2.01, F90 2.06", "Ni25": "F88 1.89, F97 1.91, F86 1.96, F89 2.01, F87 2.06", "Ni21": "F81 1.89, F96 1.91, F83 1.96, F80 2.01, F82 2.06"}, "moments_muB": {"cell": -2.0, "sizes on the other Ni": "1.72 to 1.76"}, "gap_eV": {"r²SCAN+rVV10": 1.38, "HSE06-D3(BJ)": 4.0}, "dipole_e_Å": 0.45, "positions_Å": "Ni21 -3.81 2.78 13.78; Ni25 2.66 6.13 13.78; Ni27 -0.04 8.06 13.78; F78 -0.59 4.43 11.79; F81 -2.70 4.29 13.97; F88 1.55 4.61 13.94; F91 -1.11 6.51 13.94; F95 -0.04 2.39 13.97"}, {"state": "NiF(CH₃)", "formula": "NiCH₃F", "other_starts_relaxed_by_dft_lie_higher_by_eV": [0.56], "bonded_neighbours_Å": {"Ni1": "F2 1.73, C3 1.89"}, "bader_charges_e": {"Ni1": 0.98, "F2": -0.67, "C3": -0.35}, "moments_muB": {"molecule": 2.0, "Ni1": 1.73, "F2": 0.16}, "homo_lumo_gap_eV": {"r²SCAN+rVV10": 2.05, "HSE06-D3(BJ)": 3.98}, "positions_Å": "Ni1 8.39 8.90 8.75; F2 9.13 10.45 9.02; C3 8.07 7.36 7.71; H4 8.40 6.48 8.27; H5 6.99 7.28 7.53; H6 8.58 7.38 6.75"}, {"state": "NiF₂", "formula": "NiF₂", "bonded_neighbours_Å": {"Ni1": "F3 1.70, F2 1.70"}, "bader_charges_e": {"Ni1": 1.26, "F3": -0.63}, "moments_muB": {"molecule": 2.0, "Ni1": 1.64, "F2": 0.18, "F3": 0.18}}, {"state": "the surface without its Ni atom and 2 F, with its other metal atoms free to change sites", "formula": "Ni₃₅F₇₀", "other_starts_relaxed_by_dft_lie_higher_by_eV": [0.0], "bonded_neighbours_Å": {"Ni27": "F91 1.92, F78 1.94, F81 1.98, F99 1.99, F97 2.00", "F78": "Ni27 1.94, Ni16 2.00, Ni18 2.00", "F91": "Ni27 1.92, Ni30 1.92", "F81": "Ni30 1.97, Ni27 1.98, Ni21 2.00", "Ni35": "F74 1.94, F85 1.96, F99 1.96, F93 1.99, F97 1.99", "Ni19": "F95 1.92, F98 1.96, F80 2.02, F94 2.04, F64 2.05, F99 2.05", "Ni25": "F89 1.89, F88 1.92, F86 1.97, F87 2.02, F97 2.03", "F88": "Ni25 1.92, Ni23 1.96"}, "moments_muB": {"cell": -2.0, "sizes on the other Ni": "1.72 to 1.77"}, "gap_eV": {"r²SCAN+rVV10": 1.51, "HSE06-D3(BJ)": 4.19}, "dipole_e_Å": 0.5}, {"state": "Al(CH₃)₃", "formula": "AlC₃H₉", "bonded_neighbours_Å": {"Al1": "C2 1.95, C10 1.95, C6 1.95"}, "bader_charges_e": {"Al1": 2.35, "C10": -0.75}}, {"state": "AlF(CH₃)₂", "formula": "AlC₂H₆F", "bonded_neighbours_Å": {"Al1": "F2 1.66, C3 1.94, C7 1.94"}, "bader_charges_e": {"Al1": 2.41, "F2": -0.89, "C7": -0.77}}]}, "run_times": ["r²SCAN+rVV10 relaxation in our DFT code, with the learned potential PET-MAD choosing the steps, 14 runs (105 to 111 atoms): 235 to 1,304 s each on 16 vCPUs (AMD EPYC, AMD EPYC 9755, Intel Xeon).", "r²SCAN+rVV10 single point in our DFT code, with a search for lower electronic states, 14 runs (105 to 111 atoms): 150 to 494 s each on 16 vCPUs (AMD EPYC, AMD EPYC 9755, Intel Xeon, Intel Xeon 6975P-C).", "search for low forms with the learned potential PET-MAD and D3(BJ), 7 runs (105 to 111 atoms): 763 to 3,221 s each on 16 vCPUs (AMD EPYC, Intel Xeon).", "rev-vdW-DF2 single point in our DFT code, with a search for lower electronic states, 4 runs (105 to 111 atoms): 124 to 474 s each on 16 vCPUs (AMD EPYC, AMD EPYC 9755, Intel Xeon).", "RPBE single point in our DFT code, with a search for lower electronic states, 4 runs (105 to 111 atoms): 66 to 247 s each on 16 vCPUs (AMD EPYC 9755, AMD EPYC 9R45, Intel Xeon).", "HSE06-D3(BJ) single point in our DFT code, with a search for lower electronic states, 2 runs (105 to 108 atoms): 355 to 1,352 s each on 16 vCPUs (AMD EPYC, Intel Xeon).", "ωB97M-V single point in our DFT code, with a search for lower electronic states, 2 runs (105 to 108 atoms): 1,122 to 6,798 s each on 16 vCPUs (AMD EPYC, Intel Xeon).", "anneals by molecular dynamics, and relaxations with a learned potential, and not DFT, 3 runs (105 to 111 atoms): 107 to 133 s each on one shared H100.", "HSE06-D3(BJ) single point in our DFT code, with a search for lower electronic states, 2 runs (105 to 111 atoms): 22 to 24 s each on one H100.", "ωB97M-V single point in our DFT code, with a search for lower electronic states, 2 runs (105 to 111 atoms): 47 to 54 s each on one H100.", "search for a molecule's low forms with the learned potential OrbMol-v2, 6 runs (2 to 13 atoms): 12 to 22 s each on 8 vCPUs (AMD EPYC).", "r²SCAN+rVV10 relaxation of a molecule in our DFT code, with the learned potential OrbMol-v2 choosing the steps, 7 runs (2 to 13 atoms): 12 to 349 s each on 16 vCPUs (AMD EPYC, Intel Xeon).", "r²SCAN+rVV10 single point of a molecule in our DFT code, with a search for lower electronic states, 7 runs (2 to 13 atoms): 32 to 576 s each on 8 vCPUs (AMD EPYC, Intel Xeon).", "rev-vdW-DF2 single point of a molecule in our DFT code, with a search for lower electronic states, 6 runs (2 to 13 atoms): 18 to 168 s each on 8 vCPUs (AMD EPYC, Intel Xeon).", "RPBE single point of a molecule in our DFT code, with a search for lower electronic states, 6 runs (2 to 13 atoms): 9 to 96 s each on 8 vCPUs (AMD EPYC, Intel Xeon).", "HSE06-D3(BJ) single point of a molecule in our DFT code, with a search for lower electronic states, 4 runs (2 to 13 atoms): 19 to 41 s each on 8 vCPUs (AMD EPYC).", "ωB97M-V single point of a molecule in our DFT code, with a search for lower electronic states, 2 runs (2 to 5 atoms): 66 to 72 s each on 8 vCPUs (AMD EPYC).", "HSE06-D3(BJ) single point of a molecule in our DFT code, with a search for lower electronic states (6 atoms): 17 s on one H100.", "ωB97M-V single point of a molecule in our DFT code, with a search for lower electronic states (6 atoms): 30 s on one H100.", "HSE06-D3(BJ) single point of a molecule in our DFT code, with a search for lower electronic states (3 atoms): 16 s on one H200.", "ωB97M-V single point of a molecule in our DFT code, with a search for lower electronic states, 3 runs (3 to 13 atoms): 18 to 19 s each on one H200.", "a run of our DFT code that needed more memory, 2 runs (10 to 13 atoms): 31 to 49 s each on 8 vCPUs (AMD EPYC).", "r²SCAN+rVV10 single point of the bulk crystal in our DFT code, with a search for lower electronic states (6 atoms): 13 s on 16 vCPUs (Intel Xeon).", "rev-vdW-DF2 single point of the bulk crystal in our DFT code, with a search for lower electronic states (6 atoms): 5 s on 16 vCPUs (AMD EPYC).", "RPBE single point of the bulk crystal in our DFT code, with a search for lower electronic states (6 atoms): 11 s on 16 vCPUs (AMD EPYC).", "HSE06-D3(BJ) single point of the bulk crystal in our DFT code, with a search for lower electronic states (6 atoms): 12 s on one H100.", "ωB97M-V single point of the bulk crystal in our DFT code, with a search for lower electronic states (6 atoms): 13 s on one H100."]}